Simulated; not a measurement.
{"subject": "A step of wet etching: the Si–Si bond of Si(SiH₃)(OH)₂–SiH₃, attacked in water by OH⁻, with 1 further water molecule", "context": "The cluster is a free molecule that stands for one site of silicon, with no lattice to hold it. The etchant is met in TMAH, KOH and ammonia baths. Clusters and etchants are crossed systematically, so this needn't be a workable etch, and one step's rate isn't a film's etch rate.", "cluster_smiles": "O[Si:1](O)([SiH3])[SiH3:2]", "etchant_smiles": "[OH-:3]", "numbered_atoms": "1 is the centre, 2 leaves it, and 3 or an atom like it attacks. Protons on N, O, S and halogens are free to move, so the names are of the starting forms.", "total_charge": -1, "method": {"search": "A learned potential (OrbMol-v2), with a correction for the solvent that we fitted to DFT, searched at random for the complexes, intermediates and saddles, with protons passing directly or by way of the other molecules. It kept only paths on which the named etchant breaks the named bond, though a water may bind the centre too, and which leave the cluster's other bonds whole. So an attack by another of the molecules, on another bond or on a capping group may be faster. Most of that search ran on a quicker network that we taught to copy the potential, which then refined the lowest. All structures are closed shells, so no path by way of radicals, or of the solid's own electrons and holes, was searched.", "structures_and_vibrations": "B3LYP-D4 in PySCF, in a C-PCM continuum of water with SMD's radii (but at least 2 Å for metals), then converged the lowest candidates, followed each saddle downhill to both its ends by relaxations in short steps, and gave the vibrations, by differences of its forces. Its basis is def2-SVP on H to F, and def2-TZVP on heavier atoms without the main groups' f functions, with diffuse functions on N, chalcogens and halogens. Every structure, vibration and energy here is from DFT or beyond. ", "energies": "Final energies are single points by PySCF, in the def2-TZVPD basis with density fitting, in SMD's continuum of water at 25 °C, with SMD18's radii for Br and I and at least 2 Å for each metal. Elements past Kr have def2's scalar-relativistic core potentials, and there is no other relativity, no spin–orbit coupling and no counterpoise correction. The second continuum is C-PCM, with 1.2 times the van der Waals radii (1.32 Å for H, and at least 2.4 Å for metals) and no surface tensions. The values in a vacuum are on the same structures. There most ions with two or more negative charges don't bind their last electrons, which only the basis holds in. CCSD(T) is a composite estimate of its basis limit in a vacuum, with ωB97M-V's solvation energy added: Hartree–Fock in quadruple zeta, MP2's correlation extrapolated from triple and quadruple zeta (both by PySCF), and Psi4's DLPNO-CCSD(T) less its local MP2 in triple zeta, with its normal cut-offs, but for a tight one on pairs and looser ones on triples. The bases are jun-cc-pV(n+d)Z for H, B to F and Al to Cl, cc-pwCVnZ for the d block, and aug-cc-pwCVnZ less its highest diffuse shell for the heavier p block, with core potentials from Cu on. The d block's outer cores and the heavier p block's d shells are correlated, and other cores are frozen. On 14 small reactions of ours, the local approximation was 0.014 eV (0.6% of their mean size) from canonical CCSD(T) on average, and at most 0.04 eV (3%), and bound every complex a little too weakly.", "charges_and_bond_orders": "Charges, Wiberg's bond orders (both in intrinsic atomic orbitals) and frontier levels are ωB97M-V's in SMD. Atoms are numbered by their lines in that point's own structure, and angles are in degrees.", "free_energies": "A free energy adds to each method's energy the zero-point and thermal terms of a rigid rotor and harmonic oscillator, with Grimme's free-rotor entropy for soft modes, at 1 mol/L. Each state is the lowest arrangement that was found for it, with no symmetry number or entropy of conformers, so values are for one bond. Changes of conformer and of hydrogen bonds, the moves of protons away from an intermediate's centre or within the reactants' and products' complexes, and a metal's uptake of water are all taken to be fast.", "barriers_and_rates": "The barrier is the largest rise in free energy along the path, from the separate reactants, their complex, or any intermediate that is reached before that rise's top. B3LYP-D4, with estimated thermal terms, judges which minima off the path are so reached. But where such a minimum seemed deep enough to raise the barrier, and its way in lay within about 30 kJ/mol of that top, ωB97M-V at 25 °C settles it for all methods. Every method's barrier is along the path that is lowest by ωB97M-V, which needn't be its own lowest. Rates are Eyring's, with no tunnelling or recrossing. The continuum is that of pure water at 25 °C at every temperature, which is a rough stand-in for a hot or concentrated bath, and its own entropy is counted in the energy. Bringing molecules together costs a gas's entropy here, so a barrier from the separate reactants probably grows too fast with temperature, by roughly 15 kJ/mol in 100 K, and these rates give no reliable activation energy."}, "known_errors": "These calculations missed their check against measurements, in every method. On 31 measured rates of molecules in water, ωB97M-V's barriers are 13 kJ/mol (17%) off on average, which is over a hundredfold in rate. It orders 49 of 53 clearly different pairs of molecules' rates rightly, but its differences are about as far off as the measured ones are large. Against 19 etch rates of Si, Ge and their compounds, each taken as one site's barrier, it's 27 kJ/mol (30%) off, and orders only 16 of 21 clear pairs rightly, so it doesn't predict selectivities. Its 22 activation energies are 30 kJ/mol (51%) too low on average. No molecule tested an oxidation, fluoride's attack on Si, or any bond of Si or Ge but Si–O, and nothing tested HfO₂, ZrO₂, a low-k film or any III–V compound but AlN. For Si–Si and Si–H bonds, ωB97M-V's barriers are 4 kJ/mol (5%) off on average against five etch rates of silicon, in baths with no oxidant. The continuum alone hydrates a small ion too weakly, so with few waters the separate reactants lie too high, by tens of kJ/mol where there are none, and the levels above them are too low. The barrier can still be much higher, with so little water to carry a proton or hydrate the group that leaves. Water's own path also runs in such a bath, so a barrier above water's doesn't mean that this etchant slows the step. In our own tests, three new searches in place of the one, with an earlier and less thorough way of following them up, moved 102 barriers by 4 kJ/mol (6%) on average, 13 of them by over 10, and by at most 26. Converging and vibrating the structures again in a triple-zeta basis on every atom moved 21 smaller cases' barriers by 1.2 kJ/mol (1.4%) on average, and by at most 4. The forces leave out the grid's response. Adding it, on a finer grid, moved 34 structures' free energies by 0.3 kJ/mol on average (0.4% of a typical barrier), and by at most 3.", "separate_reactants": {"about": "The zero of every level is the cluster alone at 1 mol/L, and the etchant together with its waters at 1 mol/L, each in the continuum.", "cluster": {"centre": "Si2", "centre's_charge": 1.08, "centre's_neighbours": [{"atoms": "Si2–Si5", "group": "SiH₃, which leaves", "length_ang": 2.353, "bond_order": 0.93, "charge": 0.33}, {"atoms": "Si2–O1", "group": "OH", "length_ang": 1.664, "bond_order": 0.75, "charge": -0.91, "hydrogen_bonds_accepted": 0, "angle_from_the_leaving_atom": 111}, {"atoms": "Si2–O3", "group": "OH", "length_ang": 1.664, "bond_order": 0.75, "charge": -0.91, "hydrogen_bonds_accepted": 0, "angle_from_the_leaving_atom": 104}, {"atoms": "Si2–Si4", "group": "SiH₃", "length_ang": 2.353, "bond_order": 0.93, "charge": 0.33, "angle_from_the_leaving_atom": 115}], "highest_filled_eV": -9.265, "lowest_empty_eV": 0.773}, "etchant_with_its_waters": {"molecules": "OH⁻ + H₂O", "highest_filled_eV": -9.357}}, "mechanism": "associative: the centre takes a new group, and the bond breaks afterwards", "lowest_path_found": [{"point": "the reactants' complex", "molecules": "Si₃H₇O₂⁻ + 2 H₂O", "free_energy_at_25_C_kJ_per_mol": {"ωB97M-V": -28.7, "PBE0-D3(BJ)": -32.4, "r²SCAN-D4": -37.4, "LC-ωPBE-D3(BJ)": -23.2, "CCSD(T)": -29.9, "ωB97M-V in C-PCM": -42.4}, "energy_without_thermal_terms_by_ωB97M-V_kJ_per_mol": -85.5, "centre": "Si2", "centre's_charge": 1.1, "centre's_neighbours": [{"atoms": "Si2–Si5", "group": "SiH₃, which leaves", "length_ang": 2.365, "bond_order": 0.9, "charge": 0.29}, {"atoms": "Si2–O1", "group": "O", "length_ang": 1.598, "bond_order": 0.99, "charge": -1.14, "hydrogen_bonds_accepted": 1, "angle_from_the_leaving_atom": 113}, {"atoms": "Si2–O3", "group": "OH", "length_ang": 1.682, "bond_order": 0.7, "charge": -0.95, "hydrogen_bonds_accepted": 0, "angle_from_the_leaving_atom": 103}, {"atoms": "Si2–Si4", "group": "SiH₃", "length_ang": 2.374, "bond_order": 0.86, "charge": 0.23, "angle_from_the_leaving_atom": 109}]}, {"point": "saddle 1", "what": "Between the two ends of its descents, Si2–O6 forms, H9 moves from O7 to O3 and H18 moves from O6 to O7.", "unstable_mode_per_cm": "187i", "that_mode_mostly_changes": ["O6–H18", "O7–H18"], "free_energy_at_25_C_kJ_per_mol": {"ωB97M-V": 13.7, "PBE0-D3(BJ)": 14.6, "r²SCAN-D4": 6.2, "LC-ωPBE-D3(BJ)": 18.7, "CCSD(T)": 20.2, "ωB97M-V in C-PCM": -2.9}, "energy_without_thermal_terms_by_ωB97M-V_kJ_per_mol": -38.0, "centre": "Si2", "centre's_charge": 1.1, "centre's_neighbours": [{"atoms": "Si2–Si5", "group": "SiH₃, which leaves", "length_ang": 2.35, "bond_order": 0.91, "charge": 0.3}, {"atoms": "Si2–O1", "group": "OH", "length_ang": 1.689, "bond_order": 0.7, "charge": -0.93, "hydrogen_bonds_accepted": 0, "angle_from_the_leaving_atom": 108}, {"atoms": "Si2–O3", "group": "OH", "length_ang": 1.661, "bond_order": 0.75, "charge": -0.95, "hydrogen_bonds_accepted": 0, "angle_from_the_leaving_atom": 111}, {"atoms": "Si2–Si4", "group": "SiH₃", "length_ang": 2.34, "bond_order": 0.93, "charge": 0.34, "angle_from_the_leaving_atom": 115}, {"atoms": "Si2–O6", "group": "OH", "length_ang": 2.714, "bond_order": 0.1, "charge": -0.97, "hydrogen_bonds_accepted": 1, "angle_from_the_leaving_atom": 74}], "other_changing_bonds": [{"atoms": "O6–H18", "length_ang": 1.338, "bond_order": 0.33}, {"atoms": "O7–H9", "length_ang": 1.681, "bond_order": 0.13}, {"atoms": "O7–H18", "length_ang": 1.113, "bond_order": 0.53}]}, {"point": "intermediate 1", "what": "an adduct", "molecules": "Si₃H₉O₃⁻ + H₂O", "free_energy_at_25_C_kJ_per_mol": {"ωB97M-V": -23.1, "PBE0-D3(BJ)": -17.7, "r²SCAN-D4": -22.9, "LC-ωPBE-D3(BJ)": -11.7, "CCSD(T)": -20.2, "ωB97M-V in C-PCM": -41.0}, "energy_without_thermal_terms_by_ωB97M-V_kJ_per_mol": -76.8, "centre": "Si2", "centre's_charge": 1.24, "centre's_neighbours": [{"atoms": "Si2–Si5", "group": "SiH₃, which leaves", "length_ang": 2.382, "bond_order": 0.84, "charge": 0.22}, {"atoms": "Si2–O1", "group": "OH", "length_ang": 1.707, "bond_order": 0.67, "charge": -0.92, "hydrogen_bonds_accepted": 0, "angle_from_the_leaving_atom": 119}, {"atoms": "Si2–O3", "group": "OH", "length_ang": 1.703, "bond_order": 0.67, "charge": -0.92, "hydrogen_bonds_accepted": 0, "angle_from_the_leaving_atom": 120}, {"atoms": "Si2–Si4", "group": "SiH₃", "length_ang": 2.473, "bond_order": 0.74, "charge": 0.15, "angle_from_the_leaving_atom": 91}, {"atoms": "Si2–O6", "group": "OH", "length_ang": 1.811, "bond_order": 0.51, "charge": -0.91, "hydrogen_bonds_accepted": 1, "angle_from_the_leaving_atom": 92}]}, {"point": "saddle 2", "what": "Between the two ends of its descents, Si2–Si5 breaks.", "unstable_mode_per_cm": "110i", "that_mode_mostly_changes": ["Si2–Si5"], "free_energy_at_25_C_kJ_per_mol": {"ωB97M-V": -16.4, "PBE0-D3(BJ)": -10.4, "r²SCAN-D4": -13.2, "LC-ωPBE-D3(BJ)": 1.6, "CCSD(T)": -9.4, "ωB97M-V in C-PCM": -33.8}, "energy_without_thermal_terms_by_ωB97M-V_kJ_per_mol": -71.4, "centre": "Si2", "centre's_charge": 1.4, "centre's_neighbours": [{"atoms": "Si2–Si5", "group": "SiH₃, which leaves", "length_ang": 2.955, "bond_order": 0.38, "charge": -0.13}, {"atoms": "Si2–O1", "group": "OH", "length_ang": 1.689, "bond_order": 0.67, "charge": -0.88, "hydrogen_bonds_accepted": 1, "angle_from_the_leaving_atom": 81}, {"atoms": "Si2–O3", "group": "OH", "length_ang": 1.673, "bond_order": 0.71, "charge": -0.91, "hydrogen_bonds_accepted": 0, "angle_from_the_leaving_atom": 85}, {"atoms": "Si2–Si4", "group": "SiH₃", "length_ang": 2.328, "bond_order": 0.91, "charge": 0.27, "angle_from_the_leaving_atom": 79}, {"atoms": "Si2–O6", "group": "OH", "length_ang": 1.713, "bond_order": 0.63, "charge": -0.94, "hydrogen_bonds_accepted": 0, "angle_from_the_leaving_atom": 178}]}, {"point": "intermediate 2", "what": "an intermediate with the bond broken and a new group on the centre", "molecules": "Si₂H₆O₃ + SiH₃⁻ + H₂O", "free_energy_at_25_C_kJ_per_mol": {"ωB97M-V": -51.6, "PBE0-D3(BJ)": -44.7, "r²SCAN-D4": -50.6, "LC-ωPBE-D3(BJ)": -30.1, "CCSD(T)": -45.7, "ωB97M-V in C-PCM": -71.4}, "energy_without_thermal_terms_by_ωB97M-V_kJ_per_mol": -101.1, "centre": "Si2", "centre's_charge": 1.56, "centre's_neighbours": [{"atoms": "Si2–Si5", "group": "SiH₃, which leaves", "length_ang": 4.081, "bond_order": 0, "charge": -0.27}, {"atoms": "Si2–O1", "group": "OH", "length_ang": 1.643, "bond_order": 0.76, "charge": -0.95, "hydrogen_bonds_accepted": 0, "angle_from_the_leaving_atom": 51}, {"atoms": "Si2–O3", "group": "OH", "length_ang": 1.643, "bond_order": 0.75, "charge": -0.94, "hydrogen_bonds_accepted": 0, "angle_from_the_leaving_atom": 98}, {"atoms": "Si2–Si4", "group": "SiH₃", "length_ang": 2.348, "bond_order": 0.88, "charge": 0.25, "angle_from_the_leaving_atom": 72}, {"atoms": "Si2–O6", "group": "OH", "length_ang": 1.653, "bond_order": 0.74, "charge": -0.91, "hydrogen_bonds_accepted": 0, "angle_from_the_leaving_atom": 156}]}, {"point": "saddle 3", "what": "Between the two ends of its descents, H8 moves from O1 to Si5.", "unstable_mode_per_cm": "1174i", "that_mode_mostly_changes": ["O1–H8", "Si5–H8"], "free_energy_at_25_C_kJ_per_mol": {"ωB97M-V": -40.1, "PBE0-D3(BJ)": -37.3, "r²SCAN-D4": -50.2, "LC-ωPBE-D3(BJ)": -23.2, "CCSD(T)": -33.9, "ωB97M-V in C-PCM": -55.4}, "energy_without_thermal_terms_by_ωB97M-V_kJ_per_mol": -79.0, "centre": "Si2", "centre's_charge": 1.56, "centre's_neighbours": [{"atoms": "Si2–Si5", "group": "SiH₃, which leaves", "length_ang": 4.034, "bond_order": 0, "charge": 0.0}, {"atoms": "Si2–O1", "group": "OH", "length_ang": 1.611, "bond_order": 0.88, "charge": -1.05, "hydrogen_bonds_accepted": 0, "angle_from_the_leaving_atom": 44}, {"atoms": "Si2–O3", "group": "OH", "length_ang": 1.656, "bond_order": 0.71, "charge": -0.95, "hydrogen_bonds_accepted": 0, "angle_from_the_leaving_atom": 101}, {"atoms": "Si2–Si4", "group": "SiH₃", "length_ang": 2.352, "bond_order": 0.86, "charge": 0.22, "angle_from_the_leaving_atom": 76}, {"atoms": "Si2–O6", "group": "OH", "length_ang": 1.665, "bond_order": 0.71, "charge": -0.92, "hydrogen_bonds_accepted": 0, "angle_from_the_leaving_atom": 154}], "other_changing_bonds": [{"atoms": "O1–H8", "length_ang": 1.247, "bond_order": 0.38}, {"atoms": "Si5–H8", "length_ang": 1.838, "bond_order": 0.55}]}, {"point": "the products' complex", "molecules": "Si₂H₅O₃⁻ + SiH₄ + H₂O", "free_energy_at_25_C_kJ_per_mol": {"ωB97M-V": -142.5, "PBE0-D3(BJ)": -121.4, "r²SCAN-D4": -137.2, "LC-ωPBE-D3(BJ)": -126.3, "CCSD(T)": -139.8, "ωB97M-V in C-PCM": -147.9}, "energy_without_thermal_terms_by_ωB97M-V_kJ_per_mol": -186.4, "centre": "Si2", "centre's_charge": 1.54, "centre's_neighbours": [{"atoms": "Si2–Si5", "group": "SiH₄, which leaves", "length_ang": 4.537, "bond_order": 0, "charge": 0.58}, {"atoms": "Si2–O1", "group": "OH", "length_ang": 1.677, "bond_order": 0.67, "charge": -0.94, "hydrogen_bonds_accepted": 0}, {"atoms": "Si2–O3", "group": "OH", "length_ang": 1.676, "bond_order": 0.67, "charge": -0.93, "hydrogen_bonds_accepted": 0}, {"atoms": "Si2–Si4", "group": "SiH₃", "length_ang": 2.358, "bond_order": 0.84, "charge": 0.2}, {"atoms": "Si2–O6", "group": "O", "length_ang": 1.581, "bond_order": 1.04, "charge": -1.15, "hydrogen_bonds_accepted": 1}]}], "barrier": {"at_25_C_kJ_per_mol": {"ωB97M-V": 42.4, "PBE0-D3(BJ)": 46.9, "r²SCAN-D4": 43.6, "LC-ωPBE-D3(BJ)": 41.9, "CCSD(T)": 50.1, "ωB97M-V in C-PCM": 39.5}, "range_over_the_methods_kJ_per_mol": 10.6, "that_range_as_percent_of_ωB97M-V's_barrier": 25, "by_ωB97M-V_it_runs": "from the reactants' complex to saddle 1", "its_parts_by_ωB97M-V_kJ_per_mol": {"energy_in_a_vacuum": 41.7, "the_continuum": 5.8, "zero_point_energy": -9.4, "thermal_enthalpy": -3.1, "minus_T_times_entropy": 7.4}, "the_same_rise_by_the_structures'_B3LYP-D4_kJ_per_mol": 49.9}, "rates": [{"celsius": 25, "barrier_by_ωB97M-V_kJ_per_mol": 42.4, "log10_of_the_rate_per_second_with_1_mol_per_L_of_etchant": {"ωB97M-V": 5.4, "PBE0-D3(BJ)": 4.6, "r²SCAN-D4": 5.2, "LC-ωPBE-D3(BJ)": 5.5, "CCSD(T)": 4.0, "ωB97M-V in C-PCM": 5.9}, "log10_of_the_dilute_rate_constant_from_the_separate_reactants_by_ωB97M-V_L_per_mol_s": "so high that the reactants' meeting would limit it"}, {"celsius": 80, "barrier_by_ωB97M-V_kJ_per_mol": 43.2, "log10_of_the_rate_per_second_with_1_mol_per_L_of_etchant": {"ωB97M-V": 6.5, "PBE0-D3(BJ)": 5.8, "r²SCAN-D4": 6.3, "LC-ωPBE-D3(BJ)": 6.5, "CCSD(T)": 5.3, "ωB97M-V in C-PCM": 6.9}}], "net_reaction": {"about": "That bond's reaction with the neutral reagent, between separate molecules in the continuum with no explicit water, each at 1 mol/L but for water, which is pure. Against eight measured equilibria, ωB97M-V's net reactions are 28 kJ/mol (109%) too favourable for the four in which HF replaces a borate's OH, and 6 (47%) off on average for the rest.", "smiles": "O + O[Si](O)([SiH3])[SiH3] >> O[Si](O)(O)[SiH3] + [SiH4]", "free_energy_at_25_C_kJ_per_mol": {"ωB97M-V": -127.6, "PBE0-D3(BJ)": -106.6, "r²SCAN-D4": -122.2, "LC-ωPBE-D3(BJ)": -113.1, "CCSD(T)": -122.5, "ωB97M-V in C-PCM": -131.7}, "energy_without_thermal_terms_by_ωB97M-V_kJ_per_mol": -112.7}, "starts_in_the_search": 10264, "series": ["Si–SiH₃, with OH or SiH₃ on the centre, in which what changes is the number of SiH₃ groups on the centre", "Si(SiH₃)–SiH₃, with H or OH on the centre, in which what changes is the number of OH groups on the centre", "Si(SiH₃)–SiH₃, with OH or F on the centre, in which what changes is the number of F groups on the centre", "M(OH)₂ with two M′H₃ groups, one of which leaves, in which what changes is the elements M and M′", "Si(SiH₃)(OH)₂–SiH₃ with each etchant"], "structures_ang": {"the separate cluster": ["O -1.272 -1.494 0.429", "Si -0.250 -0.180 0.429", "O -0.117 0.490 1.946", "Si -1.259 1.321 -1.077", "Si 1.951 -0.820 -0.104", "H -1.014 -2.288 0.924", "H -0.899 0.903 2.347", "H -2.605 1.724 -0.587", "H -0.422 2.542 -1.217", "H -1.409 0.693 -2.417", "H 2.867 0.349 -0.034", "H 1.998 -1.378 -1.482", "H 2.433 -1.861 0.844"], "the reactants' complex": ["O 0.772 1.264 0.915", "Si 0.602 -0.270 0.500", "O -0.789 -1.000 1.100", "Si 0.488 -0.474 -1.863", "Si 2.332 -1.656 1.323", "O -1.299 2.698 0.288", "O -2.939 0.525 0.237", "H -0.453 2.174 0.516", "H -1.623 -0.551 0.818", "H -0.664 0.294 -2.425", "H 0.324 -1.883 -2.333", "H 1.712 0.052 -2.537", "H 2.411 -1.639 2.814", "H 2.172 -3.083 0.913", "H 3.663 -1.213 0.816", "H -1.134 3.084 -0.585", "H -2.419 1.370 0.186", "H -3.156 0.308 -0.682"], "saddle 1": ["O -1.761 -1.960 -0.690", "Si -0.775 -0.654 -0.270", "O -1.650 0.119 0.911", "Si -0.602 0.524 -2.284", "Si 1.243 -1.507 0.579", "O 0.867 1.489 0.005", "O -0.174 1.962 2.162", "H -1.949 -2.609 0.005", "H -1.167 0.805 1.454", "H 0.781 0.510 -2.829", "H -1.458 -0.095 -3.348", "H -1.066 1.931 -2.166", "H 1.609 -0.894 1.885", "H 2.372 -1.278 -0.365", "H 1.182 -2.984 0.808", "H 1.818 1.314 0.047", "H 0.336 1.548 2.873", "H 0.395 1.779 1.223"], "intermediate 1": ["O -1.407 -0.050 -1.090", "Si -0.008 0.102 -0.124", "O 1.503 -0.456 -0.677", "Si 0.465 2.227 -1.295", "Si -0.154 1.236 1.965", "O -0.265 -1.517 0.648", "O -0.334 -3.663 -0.989", "H -1.912 -0.858 -0.909", "H 1.729 -1.340 -0.346", "H 1.605 3.025 -0.721", "H -0.668 3.217 -1.295", "H 0.826 2.118 -2.753", "H -0.821 2.568 1.834", "H 1.226 1.539 2.460", "H -0.842 0.541 3.100", "H -1.020 -1.553 1.252", "H -0.297 -2.887 -0.367", "H 0.376 -4.251 -0.692"], "saddle 2": ["O 0.885 1.300 0.665", "Si 0.774 -0.364 0.933", "O 2.153 -1.247 0.591", "Si -1.342 -1.319 0.756", "Si 0.364 -0.318 -1.993", "O 1.075 -0.400 2.619", "O -1.197 2.769 -0.445", "H 1.140 1.789 1.466", "H 2.284 -1.385 -0.358", "H -2.062 -1.588 2.045", "H -2.243 -0.462 -0.060", "H -1.213 -2.633 0.067", "H 1.579 0.111 -2.803", "H -0.110 -1.466 -2.870", "H -0.615 0.749 -2.452", "H -1.346 2.322 -1.293", "H 0.337 -0.111 3.173", "H -0.462 2.251 -0.043"], "intermediate 2": ["O -0.210 0.700 1.884", "Si -1.207 -0.405 1.188", "O -2.249 0.249 0.100", "Si 0.046 -2.117 0.181", "Si 2.224 1.261 -0.265", "O -2.233 -0.966 2.356", "O -1.017 1.192 -2.128", "H 0.597 0.940 1.313", "H -1.843 0.620 -0.727", "H 1.158 -2.570 1.060", "H 0.632 -1.656 -1.106", "H -0.814 -3.299 -0.111", "H 1.676 1.319 -1.699", "H 3.119 2.492 -0.386", "H 3.297 0.215 -0.552", "H -1.841 -1.323 3.166", "H -1.271 2.101 -2.353", "H -0.062 1.248 -1.920"], "saddle 3": ["O -0.119 0.715 1.694", "Si -1.167 -0.396 1.180", "O -2.286 0.168 0.098", "Si -0.009 -2.192 0.196", "Si 2.206 1.297 -0.246", "O -2.165 -0.939 2.396", "O -1.072 1.229 -2.130", "H 0.845 0.960 0.944", "H -1.904 0.580 -0.715", "H 0.996 -2.786 1.124", "H 0.734 -1.732 -1.013", "H -0.914 -3.296 -0.236", "H 1.728 1.364 -1.688", "H 2.994 2.586 -0.165", "H 3.315 0.279 -0.380", "H -1.734 -1.263 3.201", "H -1.331 2.146 -2.314", "H -0.116 1.279 -1.945"], "the products' complex": ["O 0.206 -2.024 2.769", "Si 0.203 -1.283 1.264", "O -0.737 -2.414 0.461", "Si -1.042 0.710 1.453", "Si -0.578 0.534 -2.819", "O 1.629 -1.014 0.636", "O 2.495 1.434 0.254", "H 0.791 -1.625 3.430", "H 2.146 0.497 0.395", "H -0.393 1.686 2.377", "H -1.192 1.408 0.143", "H -2.424 0.489 1.973", "H -1.676 1.529 -2.756", "H -0.296 0.204 -4.239", "H -0.985 -0.700 -2.104", "H 0.643 1.096 -2.193", "H 2.059 1.737 -0.555", "H -0.850 -2.263 -0.489"]}, "run_times": ["search by a learned potential (OrbMol-v2) plus a model of solvation, 3 runs (11 to 18 atoms): 25 to 929 s each on 16 vCPUs (AMD EPYC, Intel Xeon).", "convergence of saddles, with the descents to their ends, by B3LYP-D4 in C-PCM water, in PySCF, 3 runs (18 atoms): 331 to 469 s each on 8 vCPUs (AMD EPYC, Intel Xeon).", "relaxation of the lowest candidates by B3LYP-D4 in C-PCM water, in PySCF, 4 runs (18 atoms): 147 to 228 s each on 8 vCPUs (AMD EPYC).", "vibrations by B3LYP-D4 in C-PCM water, in PySCF, 7 runs (18 atoms): 225 to 382 s each on 16 vCPUs (AMD EPYC, Intel Xeon).", "relaxation of the lowest candidates by B3LYP-D4 in C-PCM water, in PySCF, 5 runs (3 to 13 atoms): 15 to 99 s each on 4 vCPUs (AMD EPYC).", "vibrations by B3LYP-D4 in C-PCM water, in PySCF, 5 runs (3 to 13 atoms): 7 to 368 s each on 4 vCPUs (AMD EPYC).", "search by a learned potential (OrbMol-v2) plus a model of solvation, 3 runs (3 to 5 atoms): 10 to 234 s each on 4 vCPUs (AMD EPYC).", "def2-TZVPD single points in PySCF, in four functionals in SMD water, and in ωB97M-V also in C-PCM and a vacuum, 12 runs (3 to 18 atoms): 18 to 354 s each on 4 vCPUs (AMD EPYC, Intel Xeon)."]}